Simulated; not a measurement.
{"formula": "Sr2YS3", "space_group": "P-3m1", "property": "electric field gradients and quadrupole couplings", "method": {"name": "r²SCAN", "program": "dft", "known_error": "In our tests on 74 crystals, 83 quadrupole couplings of various elements lay typically 10% from the measured ones, and within 25% four times in five, though small ones can be far off."}, "notes": ["The gradients are for atoms at rest. Vzz is the tensor's principal value of largest size. A coupling is the size of eQVzz/h, for the isotope's tabulated quadrupole moment Q (Stone, IAEA, INDC(NDS)-0833, 2021). A site's number counts its element's sites in the structure's order."], "caution": "Some of these results are doubtful; see the notes after them.", "structure": {"cell": {"a": 4.102, "c": 10.257}, "sites": [["Sr", "2d", "1/3", "2/3", 0.3274], ["Y", "1a", 0, 0, 0], ["S", "1b", 0, 0, 0.5], ["S", "2d", "1/3", "2/3", 0.8507]], "relaxed_in": "r²SCAN", "starting_structure": "a calculated one from the Open Quantum Materials Database"}, "values": {"sites": {"Sr": {"Vzz_1e21_V_per_m2": -1.37, "asymmetry": 0.0, "isotope": "87Sr", "quadrupole_coupling_size_MHz": 10.1, "highest_NQR_line_MHz": 1.68}, "Y": {"Vzz_1e21_V_per_m2": 1.02, "asymmetry": 0.0}, "S1": {"Vzz_1e21_V_per_m2": 1.2, "asymmetry": 0.0, "Vzz_axis": "along c", "isotope": "33S", "quadrupole_coupling_size_MHz": 2.02, "highest_NQR_line_MHz": 1.01}, "S2": {"Vzz_1e21_V_per_m2": -0.77, "asymmetry": 0.0, "Vzz_axis": "along c", "isotope": "33S", "quadrupole_coupling_size_MHz": 1.29, "highest_NQR_line_MHz": 0.646}}}, "ground_state": {"method": "r²SCAN", "program": "dft", "energy_above_hull_meV_per_atom": 30, "magnetic_order": "none"}, "notes_on_the_results": {"notes": ["By Löwdin's projections, S1's p orbital along the axis of Vzz holds 1.59 electrons, and the two across it 1.61 each on average; S2's p orbital along the axis of Vzz holds 1.61 electrons, and the two across it 1.59 each on average. These counts move charge from anions to cations, so they compare only between sites with like neighbours, and to about 0.03 electron. In our tests an imbalance of under 0.2 electron followed the gradient poorly.", "At Sr and Y, a coarser mesh of k-points may change the gradient by up to a quarter, or by 0.04 × 10²¹ V/m² where it is small."]}, "run_times": {"this_property": ["r²SCAN single point with electric field gradients (6 atoms, 3,087 k-points): 8 s on 16 vCPUs (AMD EPYC).", "r²SCAN single point with electric field gradients (6 atoms, 1,701 k-points): 12 s on 4 vCPUs (AMD EPYC).", "r²SCAN single point (6 atoms, 576 k-points): 8 s on 4 vCPUs (AMD EPYC).", "Together these used 3.5 vCPU-minutes."]}}